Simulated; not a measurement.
{"formula": "Sc3S2", "space_group": "R-3m", "property": "electric field gradients and quadrupole couplings", "method": {"name": "r²SCAN", "program": "dft", "known_error": "In our tests on 74 crystals, none a known magnet or with a U, 83 quadrupole couplings lay typically 10% from the measured ones, but small ones can be far off, and in four salts with nearly degenerate d orbitals Fe's Mössbauer splittings were mostly 1.6 to 3 times too large."}, "notes": ["The gradients are for atoms at rest. Vzz is the tensor's principal value of largest size. A coupling is the size of eQVzz/h, for the isotope's tabulated quadrupole moment Q (Stone, IAEA, INDC(NDS)-0833, 2021). A site's number counts its element's sites in the structure's order.", "The gradients are those of the magnetic state, whose order, uneven filling of the orbitals or slight distortion can give a site a gradient or an asymmetry that the structure's symmetry forbids. Where it makes a site's atoms differ, the largest is given. An NQR line leaves out the hyperfine field of that order, which would split it."], "caution": "Some of these results are doubtful; see the notes after them.", "structure": {"cell": {"a": 3.587, "c": 26.326}, "sites": [["Sc", "3a", 0, 0, 0], ["Sc", "6c", 0, 0, 0.2157], ["S", "6c", 0, 0, 0.392]], "relaxed_in": "r²SCAN", "starting_structure": "a calculated one from the Alexandria database"}, "values": {"sites": {"Sc1": {"Vzz_1e21_V_per_m2": -0.38, "asymmetry": 0.0, "Vzz_axis": "along c", "isotope": "45Sc", "quadrupole_coupling_size_MHz": 2.0, "highest_NQR_line_MHz": 0.429}, "Sc2": {"Vzz_1e21_V_per_m2": -1.12, "asymmetry": 0.0, "Vzz_axis": "along c", "isotope": "45Sc", "quadrupole_coupling_size_MHz": 5.98, "highest_NQR_line_MHz": 1.28}, "S": {"Vzz_1e21_V_per_m2": 0.59, "asymmetry": 0.0, "isotope": "33S", "quadrupole_coupling_size_MHz": 0.991, "highest_NQR_line_MHz": 0.496}}}, "ground_state": {"method": "r²SCAN", "program": "dft", "energy_above_hull_meV_per_atom": 8, "magnetic_order": "ferromagnetic"}, "notes_on_the_results": {"notes": ["At Sc1, a coarser mesh of k-points changes the gradient by 24%.", "At Sc2, a coarser mesh of k-points changes the gradient by 21%.", "At S, a coarser mesh of k-points may change the gradient by up to a quarter, or by 0.04 × 10²¹ V/m² where it is small.", "The remaining notes are on the crystal's structure and ground state.", "DFT often gives a metal weak moments that the real one lacks, so this one's may not be real."]}, "run_times": {"this_property": ["r²SCAN single point with electric field gradients, 2 runs (10 atoms, spin-polarised): 60 s (1,323 k-points) and 84 s (2,450 k-points) on 16 vCPUs (AMD EPYC)."]}}